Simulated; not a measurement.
{"material": "amorphous Ge₄₀Si₁₃Se₄₇", "family": "selector and phase-change alloys", "design": {"base": "Se", "second": "Si", "second_percent": 13, "third": "Ge", "third_percent": 40, "fourth": null, "fourth_percent": 0}, "nominal_atomic_percent": {"Ge": 40.0, "Se": 47.0, "Si": 13.0}, "method": "A learned potential (a NEP) cooled 6 melts of about 100 atoms (starting temperature 1200 K) at 0.7 K/ps, under 0.3 GPa, and another, PET-MAD, annealed them. r²SCAN+rVV10 then relaxed each glass's atoms and volume at 0 K. The melts were cooled under a load, which was chosen to bring six trial glasses near their measured densities. So fast a quench leaves more disorder than a real glass has, and the composition may really crystallise or unmix. VASP then calculated the cells in r²SCAN+rVV10 at one k-point, without spin. A cell counts as relaxed if no force is over 0.15 eV/Å. A learned potential proposes how the ions follow a strain or a field, and directions in which it slides are pinned. That can leave one cell's modulus a fifth too high. The moduli are Voigt's averages, an upper bound. Neighbours are counted within 0.4 Å of the sum of their covalent radii but not across four-membered rings, and their means are over the atoms. The mean bond length averages each kind of bond's median. The formation energy is from the elements' crystals and molecules, whose runs had their own cutoff and k-meshes, with no correction. The electrons' responses are plain r²SCAN's. The spectrum is of independent electrons on a finer mesh, with the empty bands raised by HSE06's shift. Tauc's line is fitted where α is 100,000 to 400,000 per cm. The index is at 1550 nm, from that spectrum alone. The index leaves out the defects' absorption, below the Tauc gap or under 0.25 eV in r²SCAN. A nearly gapless cell's index can be a fifth from the others'.", "check_against_measurements": {"summary": "Against measurements on chalcogenide films and glasses, this method's mean error, and its root-mean-square error in a change, were: density 3% low and 4% (32 cases, and 1 with no value); Young's modulus 14% low and 20% (32 cases); index 7% high and 11% (18 cases); dielectric constant κ 4% high and 24% (8 cases, and 2 with no value); Tauc gap 22% low and 29% (27 cases). Over amorphous materials of all sorts, they were 1% high and 2% for 50 bond lengths, and 1% high and 13% for 53 coordination numbers. Between like materials the Tauc gap did no better than predicting no change. There were too few cases to judge dielectric constant κ. No formation energy or thermal conductivity was compared.", "properties": {"density": {"bar": "met", "least_change_taken_as_resolved": "10%"}, "Young's modulus": {"bar": "missed, with an error in a change of 20%, against a bar of 13% and 44% for predicting no change", "least_change_taken_as_resolved": "22%"}, "refractive index": {"bar": "missed, with an error in a change of 11%, against a bar of 3.5% and 22% for predicting no change", "least_change_taken_as_resolved": "13%"}, "mean bond length": {"bar": "missed, with an error in a change of 2.7% among films, against a bar of 2% and 22% for predicting no change", "least_change_taken_as_resolved": "4%"}, "mean coordination number": {"bar": "missed, with an error in a change of 13% (15% among films), against a bar of 10% and 69% for predicting no change", "least_change_taken_as_resolved": "17%"}}, "failed": {"Tauc gap, between like materials": "an error in a change of 29%, against a bar of 9% and 24% for predicting no change"}}, "remarks": ["Tauc's line is fitted to the cells' mean r²SCAN spectrum of independent electrons, raised by that much, where α is 100,000 to 400,000 cm⁻¹."], "density_g_per_cm3": {"mean": 4.373, "standard_error": 0.039, "cells": 6}, "youngs_modulus_gpa": {"mean": 33.625, "standard_error": 1.418, "cells": 6}, "refractive_index": {"mean": 3.251, "standard_error": 0.063, "cells": 4}, "static_dielectric_constant": {"mean": 15.577, "standard_error": 0.993, "cells": 4}, "tauc_gap_ev": {"mean": 1.06, "standard_error": 0.143, "cells": 4}, "mean_coordination": {"mean": 3.043, "standard_error": 0.01, "cells": 6}, "mean_bond_length_angstrom": {"mean": 2.426, "standard_error": 0.003, "cells": 6}, "formation_energy_ev_per_atom": {"mean": -0.155, "standard_error": 0.004, "cells": 6}, "reuss_lower_bound_on_youngs_modulus_gpa": 31.555, "neighbours": {"Ge": {"Ge": {"number": 2.075, "median_distance_angstrom": 2.508}, "Se": {"number": 1.504, "median_distance_angstrom": 2.472}, "Si": {"number": 0.117, "median_distance_angstrom": 2.419}}, "Se": {"Ge": {"number": 1.28, "median_distance_angstrom": 2.472}, "Si": {"number": 0.943, "median_distance_angstrom": 2.291}}, "Si": {"Ge": {"number": 0.359, "median_distance_angstrom": 2.419}, "Se": {"number": 3.41, "median_distance_angstrom": 2.291}, "Si": {"number": 0.231, "median_distance_angstrom": 2.358}}}, "spectrum": {"note": "Near and below the gap it includes the defect states that so fast a quench leaves.", "photon_energy_ev": [0.1, 0.6, 1.1, 1.6, 2.1, 2.6, 3.1, 3.6, 4.1], "epsilon_2": [0.0, 0.027, 1.79, 3.177, 4.506, 6.655, 8.101, 9.473, 10.696]}, "notes_on_the_results": {"remarks": ["HSE06's highest filled and lowest empty levels at Γ, which may be a defect's, lie 1.08, 1.00, 0.89, 0.98 eV apart in the cells. It puts the six levels on each side of the gap 0.38 eV further apart, on average, than r²SCAN does.", "The cells' own indices are 3.233, 3.121, 3.420, 3.222, and those cells' mean density is 4.378 g/cm³."]}, "run_times": ["melt and quench on a learned NEP in LAMMPS, and an anneal on PET-MAD-S 1.6, 6 runs (100 atoms): 1,216 to 1,258 s each on 4 vCPUs (AMD EPYC).", "r²SCAN+rVV10 relaxation in VASP, 6 runs (100 atoms): 471 to 1,931 s each on 16 vCPUs (AMD EPYC).", "r²SCAN response to a field in VASP, 4 runs (100 atoms): 1,282 to 2,447 s each on 16 vCPUs (AMD EPYC, Intel Xeon).", "r²SCAN+rVV10 force constants in VASP, 4 runs (100 atoms): 365 to 734 s each on 16 vCPUs (AMD EPYC, Intel Xeon).", "r²SCAN+rVV10 elastic constants in VASP, 6 runs (100 atoms): 703 to 1,319 s each on 16 vCPUs (AMD EPYC, Intel Xeon).", "HSE06 levels in VASP, 4 runs (100 atoms): 161 to 201 s each on 16 vCPUs (AMD EPYC).", "r²SCAN optical spectrum in VASP, 4 runs (100 atoms): 508 to 780 s each on 16 vCPUs (AMD EPYC)."]}